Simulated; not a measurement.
{"formula": "Na5NpO6", "space_group": "C2/m", "property": "large polarons", "method": {"name": "r²SCAN, by Fröhlich's model and Feynman's solution of it, from the band masses, the Born charges and the vibrations at Γ", "program": "dft", "known_error": "In our tests on six simple semiconductors and halides, the electrons' coupling lay within 20% of the value that follows from measurements in five (listed by Devreese, arXiv:cond-mat/0004497) and was half of it in CuCl (whose measured phonon we took from memory), and holes, edges of d or f bands and compounds of Pb, Bi or Po weren't tested."}, "notes": ["Spin–orbit coupling is left out. Where an edge is made of the levels of Np, other than s levels, it can change that carrier's mass severalfold, and the other values change with the mass.", "Masses are in electron masses, at the polar phonons' energy from each band edge, and α is the Fröhlich coupling. The model leaves out short-range forces, which can trap a carrier whatever its α.", "Here k is in the reciprocal vectors of the cell that is given.", "The remaining notes are on the crystal's structure and ground state.", "Where empty 5f levels set the gap, that in r²SCAN can be far narrower than a hybrid functional's, and we haven't tested it against measurement.", "With spin–orbit coupling a gap in r²SCAN is usually too narrow, so it needn't be nearer the real one than the gap without."], "caution": "Some of these results are doubtful; see the notes after them.", "values": {"electron_frohlich_coupling": null, "electron_polaron_binding_meV": null, "electron_polaron_mass_m_e": null, "hole_frohlich_coupling": null, "hole_polaron_binding_meV": null, "hole_polaron_mass_m_e": null, "mean_longitudinal_polar_phonon_meV": 42}, "structure": {"cell": {"a": 5.783, "b": 9.939, "c": 5.712, "beta": 110.32}, "sites": [["Na", "2a", 0, 0, 0], ["Na", "4g", 0, 0.3238, 0], ["Na", "4h", 0, 0.1667, 0.5], ["Np", "2d", 0, 0.5, 0.5], ["O", "4i", 0.2887, 0, 0.712], ["O", "8j", 0.2187, 0.3552, 0.7238]], "relaxed_in": "r²SCAN", "starting_structure": "a measured one from the Crystallography Open Database"}, "ground_state": {"method": "r²SCAN", "program": "dft", "energy_above_hull_meV_per_atom": 0, "magnetic_order": "none"}, "notes_on_the_results": {"notes": ["ε∞ is 3.21 and ε₀ is 11.2, and 1/ε∞ − 1/ε₀, as a mean over directions, is 0.216. The longitudinal polar modes that screen most lie between 11 and 83 meV. One mean stands for them only roughly.", "Electrons, at the zone-boundary point k = (0, 1, 0.5): the conductivity mass is 83, and α uses ⟨√m⟩² = 100. Summed over the polar modes, α is 43.27, and with a mean phonon of 41 meV the length √(ħ/2mω) is 1.0 Å. The polaron is bound by 8310 meV, and its mass is 14000000. With the band's anisotropy, the coupling is taken to add to the polaron's mass as α = 54.44 would in a round band. By direction and band, the masses run from about 43 to 490 or more, so one mass stands for them only roughly. The polaron's binding and mass are unsure, since so strongly coupled a carrier may well trap itself and hop, which a large polaron's model doesn't describe. None of these numbers for the electrons counts as a value, since in r²SCAN another valley at the zone-boundary point k = (0.5, 0.5, −0.5), or a flat stretch of the band, lies within 0.05 eV of their edge, and the model leaves that out.", "Holes, at a point near k = (0.36, 0.01, −0.46): the conductivity mass is 3.5, and α uses ⟨√m⟩² = 4.0. Summed over the polar modes, α is 8.07, and with a mean phonon of 43 meV the length √(ħ/2mω) is 4.7 Å. The polaron is bound by 426 meV, and its mass is 490. With the band's anisotropy, the coupling is taken to add to the polaron's mass as α = 10.45 would in a round band. By direction and band, the masses run from about 1.7 to 8.1 or more, so one mass stands for them only roughly. The polaron's binding and mass are unsure, since so strongly coupled a carrier may well trap itself and hop, which a large polaron's model doesn't describe. None of these numbers for the holes counts as a value, since in r²SCAN another valley at a point near k = (0, 0.47, 0), or a flat stretch of the band, lies within 0.05 eV of their edge, and the model leaves that out.", "With so narrow a calculated gap, ε∞ and a light band's mass can be far off, and the polarons' values with them."]}, "run_times": {"this_property": ["r²SCAN DFPT Γ-point phonons, permittivity and Born charges with their ground state (12 atoms, 180 k-points, 6×6×6 k-mesh for the field's response in a reduced basis, 1,440-point k-mesh for the sum of the electric susceptibility): 17 min on 16 vCPUs (Intel Xeon).", "r²SCAN single point with band energies, 7 runs (12 atoms, 4×4×4 k-mesh): from 13 s (bands at 1 k-point) to 30 s (bands at 105 k-points) on 4 vCPUs (Intel Xeon), summing to 2.1 min.", "r²SCAN single point with band energies (12 atoms, 4×4×4 k-mesh, bands at 393 k-points): 18 s on 16 vCPUs (Intel Xeon).", "Together these used 4.8 vCPU-hours."]}}